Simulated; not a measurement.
{"material": "amorphous Sb₁₄Sn₁₀Te₇₆", "family": "infrared chalcogenide glasses", "design": {"base": "Te", "second": "Sn", "second_percent": 10, "third": "Sb", "third_percent": 14, "fourth": null, "fourth_percent": 0}, "nominal_atomic_percent": {"Sb": 14.0, "Sn": 10.0, "Te": 76.0}, "method": "A learned potential (a NEP) cooled 6 melts of about 100 atoms (starting temperature 1200 K) at 0.7 to 2.1 K/ps, under 0.3 GPa, and another, PET-MAD, annealed them. r²SCAN+rVV10 then relaxed each glass's atoms and volume at 0 K. The melts were cooled under a load, which was chosen to bring six trial glasses near their measured densities. So fast a quench leaves more disorder than a real glass has, and the composition may really crystallise or unmix. VASP then calculated the cells in r²SCAN+rVV10 at one k-point, without spin. A cell counts as relaxed if no force is over 0.15 eV/Å. A learned potential proposes how the ions follow a strain or a field, and directions in which it slides are pinned. That can leave one cell's modulus a fifth too high. The moduli are Voigt's averages, an upper bound. Neighbours are counted within 0.4 Å of the sum of their covalent radii but not across four-membered rings, and their means are over the atoms. The mean bond length averages each kind of bond's median. The formation energy is from the elements' crystals and molecules, whose runs had their own cutoff and k-meshes, with no correction. The electrons' responses are plain r²SCAN's. The spectrum is of independent electrons on a finer mesh, with the empty bands raised by HSE06's shift. Tauc's line is fitted where α is 100,000 to 400,000 per cm. The index is at 1550 nm, from that spectrum alone. The index leaves out the defects' absorption, below the Tauc gap or under 0.25 eV in r²SCAN. A nearly gapless cell's index can be a fifth from the others'.", "check_against_measurements": {"summary": "Against measurements on chalcogenide films and glasses, this method's mean error, and its root-mean-square error in a change, were: density 3% low and 4% (32 cases, and 1 with no value); Young's modulus 14% low and 20% (32 cases); index 7% high and 11% (18 cases); dielectric constant κ 4% high and 24% (8 cases, and 2 with no value); Tauc gap 22% low and 29% (27 cases). Over amorphous materials of all sorts, they were 1% high and 2% for 50 bond lengths, and 1% high and 13% for 53 coordination numbers. Between like materials the Tauc gap did no better than predicting no change. There were too few cases to judge dielectric constant κ. No formation energy or thermal conductivity was compared.", "properties": {"density": {"bar": "met", "least_change_taken_as_resolved": "10%"}, "Young's modulus": {"bar": "missed, with an error in a change of 20%, against a bar of 13% and 44% for predicting no change", "least_change_taken_as_resolved": "22%"}, "refractive index": {"bar": "missed, with an error in a change of 11%, against a bar of 3.5% and 22% for predicting no change", "least_change_taken_as_resolved": "13%"}, "mean bond length": {"bar": "missed, with an error in a change of 2.7% among films, against a bar of 2% and 22% for predicting no change", "least_change_taken_as_resolved": "4%"}, "mean coordination number": {"bar": "missed, with an error in a change of 13% (15% among films), against a bar of 10% and 69% for predicting no change", "least_change_taken_as_resolved": "17%"}}, "failed": {"Tauc gap, between like materials": "an error in a change of 29%, against a bar of 9% and 24% for predicting no change"}}, "density_g_per_cm3": {"mean": 5.907, "standard_error": 0.029, "cells": 6}, "youngs_modulus_gpa": {"mean": 21.718, "standard_error": 0.804, "cells": 6}, "refractive_index": {"mean": 5.004, "standard_error": 0.112, "cells": 4}, "mean_coordination": {"mean": 2.65, "standard_error": 0.022, "cells": 6}, "mean_bond_length_angstrom": {"mean": 2.924, "standard_error": 0.008, "cells": 6}, "formation_energy_ev_per_atom": {"mean": 0.016, "standard_error": 0.002, "cells": 6}, "reuss_lower_bound_on_youngs_modulus_gpa": 19.516, "neighbours": {"Sb": {"Sb": {"number": 0.048, "median_distance_angstrom": 2.909}, "Te": {"number": 3.345, "median_distance_angstrom": 2.928}}, "Sn": {"Te": {"number": 3.683, "median_distance_angstrom": 2.999}}, "Te": {"Sb": {"number": 0.616, "median_distance_angstrom": 2.928}, "Sn": {"number": 0.485, "median_distance_angstrom": 2.999}, "Te": {"number": 1.276, "median_distance_angstrom": 2.865}}}, "notes_on_the_results": {"remarks": ["3 of the 6 melts showed Bragg peaks at first, and ended amorphous only when cooled again, faster.", "Cell 1 gave no response to a field. Its gap in r²SCAN is under 0.25 eV, which is too narrow for a finite field.", "Cell 2 gave no response to a field. Its gap in r²SCAN is under 0.25 eV, which is too narrow for a finite field.", "Cell 3 gave no response to a field. Its gap in r²SCAN is under 0.25 eV, which is too narrow for a finite field.", "Cell 4 gave no response to a field. Its gap in r²SCAN is under 0.25 eV, which is too narrow for a finite field.", "HSE06's highest filled and lowest empty levels at Γ, which may be a defect's, lie 0.39, 0.26, 0.29, 0.36 eV apart in the cells. It puts the six levels on each side of the gap 0.21 eV further apart, on average, than r²SCAN does.", "No Tauc gap is given, since the fitted line ends below the cells' lowest transitions.", "The cells' own indices are 4.712, 4.966, 5.226, 5.112, and those cells' mean density is 5.887 g/cm³.", "These cells' mean spectrum absorbs at the index's wavelength (α is about 100,000 cm⁻¹), so that figure is the real part."]}, "run_times": ["melt and quench on a learned NEP in LAMMPS, and an anneal on PET-MAD-S 1.6, 6 runs (100 atoms): 649 to 1,001 s each on 4 vCPUs (AMD EPYC, Intel Xeon).", "r²SCAN+rVV10 relaxation in VASP, 6 runs (100 atoms): 761 to 1,771 s each on 16 vCPUs (AMD EPYC, Intel Xeon).", "a step, with no result, 4 runs: 69 to 137 s each on 16 vCPUs (AMD EPYC, Intel Xeon).", "r²SCAN+rVV10 elastic constants in VASP, 6 runs (100 atoms): 914 to 1,877 s each on 16 vCPUs (AMD EPYC, Intel Xeon).", "HSE06 levels in VASP, 4 runs (100 atoms): 173 to 328 s each on 16 vCPUs (AMD EPYC, Intel Xeon).", "r²SCAN optical spectrum in VASP, 4 runs (100 atoms): 514 to 926 s each on 16 vCPUs (AMD EPYC, Intel Xeon)."]}